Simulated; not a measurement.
{"material": "amorphous In₆₁Ga₂₁Zn₁₀Sn₈ oxide", "family": "amorphous oxide semiconductors", "design": {"base": "In", "second": "Ga", "second_percent": 21, "third": "Sn", "third_percent": 8, "fourth": "Zn", "fourth_percent": 10}, "nominal_atomic_percent": {"Ga": 8.43, "In": 24.5, "O": 59.84, "Sn": 3.21, "Zn": 4.02}, "method": "One cell of this glass, which learned potentials quenched from the melt and DFT then relaxed. One cell's values scatter about the glass's. Springs kept the hot anions from pairing. So fast a quench leaves more disorder than a real glass has, and the composition may really crystallise or unmix. VASP then calculated the cells in r²SCAN+rVV10 at one k-point, without spin. A cell counts as relaxed if no force is over 0.15 eV/Å. A learned potential proposes how the ions follow a strain or a field, and directions in which it slides are pinned. That can leave one cell's modulus a fifth too high. The moduli are Voigt's averages, an upper bound. Neighbours are counted within 1.32 times the cation's usual distance to its three nearest anions, and their means are over the cations. The mean bond length averages each kind of bond's median. The formation energy is from the elements' crystals and molecules, whose runs had their own cutoff and k-meshes, with no correction. The electrons' responses are plain r²SCAN's. ε∞ is from our DFT code, by perturbation theory on a 3×3×3 mesh, with the cells as VASP had relaxed them. The ions' part of κ is VASP's, with Born charges from a finite field at one k-point. The spectrum is VASP's, of independent electrons on a 3×3×3 mesh, with the empty bands raised by HSE06's shift. Tauc's line is fitted where α is 30,000 to 200,000 per cm, and no gap is given where it ends well below the cells' lowest transitions. The index is at 633 nm, from our DFT code's ε∞, with that spectrum's dispersion.", "check_against_measurements": {"summary": "Against measurements on dense films and bulk glasses of oxides and oxynitrides, this method's mean error, and its root-mean-square error in a change, were: density 1% low and 5% (45 cases); Young's modulus 18% low and 21% (29 cases); index 1% high and 3% (34 cases); dielectric constant κ 3% low and 37% (76 cases); Tauc gap 13% low and 23% (31 cases, and 1 with no value). Over amorphous materials of all sorts, they were 1% high and 2% for 50 bond lengths, and 1% high and 13% for 53 coordination numbers. No formation energy or thermal conductivity was compared. Those cases had ε∞ from VASP's finite field at one k-point, so the index and κ with our DFT code's ε∞ haven't been compared with measurements.", "properties": {"density": {"bar": "met", "least_change_taken_as_resolved": "12%"}, "Young's modulus": {"bar": "missed, with an error in a change of 21% (23% among films), against a bar of 11% and 64% for predicting no change", "least_change_taken_as_resolved": "26%"}, "refractive index": {"bar": "missed, with an error in a change of 4.1% among films, against a bar of 3.5% and 19% for predicting no change", "least_change_taken_as_resolved": "7%"}, "dielectric constant κ": {"bar": "missed, with an error in a change of 37% (45% among films), against a bar of 15% and 90% for predicting no change", "least_change_taken_as_resolved": "57%"}, "mean bond length": {"bar": "missed, with an error in a change of 2.7% among films, against a bar of 2% and 22% for predicting no change", "least_change_taken_as_resolved": "4%"}, "mean coordination number": {"bar": "missed, with an error in a change of 13% (15% among films), against a bar of 10% and 69% for predicting no change", "least_change_taken_as_resolved": "17%"}}}, "atoms_in_the_cell": {"Ga": 8, "In": 24, "O": 60, "Sn": 4, "Zn": 4}, "density_g_per_cm3": 6.524, "youngs_modulus_gpa": 99.93, "mean_coordination": 5.225, "mean_bond_length_angstrom": 2.084, "formation_energy_ev_per_atom": -1.813, "static_dielectric_constant": 16.004, "refractive_index": 2.139, "bulk_modulus_gpa": 109.251, "shear_modulus_gpa": 37.078, "electronic_dielectric_constant": 4.328, "hse06_gap_between_levels_at_gamma_ev": 2.379, "failures": [], "structure_from_the_learned_potential": {"cubic_cell_side_angstrom": 10.85, "positions_angstrom": {"Ga": [[7.36, 0.851, 2.987], [6.173, 8.305, 6.94], [2.869, 8.088, 2.641], [10.239, 2.966, 6.204], [8.41, 8.623, 4.653], [8.94, 9.782, 8.651], [9.192, 4.715, 10.125], [10.418, 5.746, 4.997]], "In": [[10.783, 8.493, 6.599], [4.306, 2.886, 2.629], [5.595, 6.414, 4.506], [8.194, 6.214, 2.008], [2.875, 0.009, 0.808], [9.034, 10.601, 0.681], [9.249, 3.184, 2.342], [6.681, 3.662, 4.782], [10.827, 7.197, 10.291], [2.797, 7.23, 5.988], [1.315, 3.425, 0.313], [3.852, 2.325, 9.564], [2.769, 0.096, 6.688], [0.978, 1.213, 3.392], [4.095, 5.257, 0.47], [3.454, 7.837, 9.89], [6.08, 0.284, 5.679], [8.495, 5.84, 7.267], [5.835, 8.995, 1.437], [4.998, 5.334, 7.801], [6.93, 7.367, 10.046], [2.656, 3.565, 5.517], [1.356, 5.185, 8.121], [0.052, 1.834, 8.78]], "O": [[10.254, 0.134, 2.428], [6.394, 7.056, 1.222], [6.45, 5.27, 6.234], [4.117, 9.554, 2.261], [3.132, 5.142, 6.819], [3.726, 7.185, 4.111], [4.598, 7.39, 7.124], [1.145, 7.221, 3.024], [3.375, 7.14, 1.081], [2.766, 4.343, 1.895], [4.285, 10.236, 5.394], [0.795, 6.515, 6.295], [6.346, 10.047, 7.506], [9.212, 7.127, 5.684], [5.571, 1.297, 3.487], [8.87, 7.993, 2.959], [9.312, 4.48, 5.841], [1.767, 9.725, 2.772], [8.19, 4.261, 0.874], [0.459, 5.437, 0.644], [1.166, 4.638, 4.488], [8.131, 1.617, 1.362], [8.782, 6.55, 10.728], [2.288, 9.483, 10.304], [5.305, 3.402, 8.468], [10.192, 5.616, 8.701], [9.954, 0.169, 9.695], [4.516, 3.949, 4.425], [1.804, 6.918, 9.156], [8.04, 2.461, 3.828], [0.965, 3.296, 7.192], [6.56, 2.185, 6.277], [9.033, 9.83, 6.856], [5.234, 8.922, 10.158], [10.422, 8.819, 0.737], [7.793, 4.48, 8.805], [6.631, 8.167, 5.147], [4.187, 0.713, 8.196], [0.995, 0.356, 7.726], [10.382, 8.546, 8.7], [7.766, 10.586, 4.553], [5.135, 3.453, 0.786], [9.145, 2.146, 7.489], [2.507, 1.547, 5.055], [9.856, 5.289, 3.165], [7.352, 7.401, 8.037], [5.013, 6.243, 9.693], [7.019, 1.474, 9.555], [1.96, 9.002, 6.551], [7.366, 10.147, 1.923], [7.658, 9.589, 9.956], [2.88, 1.353, 2.403], [4.731, 0.763, 0.019], [2.772, 4.203, 9.772], [10.506, 1.712, 4.937], [10.309, 3.2, 10.179], [1.939, 1.59, 10.36], [10.285, 9.366, 4.683], [6.855, 5.277, 3.403], [0.446, 3.022, 2.242]], "Sn": [[7.226, 2.727, 8.05], [10.734, 8.955, 2.719], [5.74, 10.714, 9.335], [1.019, 5.235, 2.569]], "Zn": [[3.883, 0.094, 3.674], [6.878, 2.72, 0.383], [9.452, 0.269, 5.491], [0.861, 9.975, 9.227]]}}, "structure_relaxed_by_dft": {"cubic_cell_side_angstrom": 10.844, "positions_angstrom": {"Ga": [[7.355, 0.845, 2.981], [6.137, 8.307, 6.949], [2.863, 8.084, 2.634], [10.239, 2.97, 6.196], [8.387, 8.626, 4.652], [8.926, 9.776, 8.639], [9.194, 4.713, 10.119], [10.399, 5.745, 4.992]], "In": [[10.774, 8.484, 6.59], [4.3, 2.876, 2.627], [5.593, 6.405, 4.464], [8.2, 6.203, 2.002], [2.877, 0.005, 0.796], [9.024, 10.596, 0.674], [9.251, 3.163, 2.338], [6.686, 3.662, 4.78], [10.829, 7.197, 10.287], [2.8, 7.227, 6.0], [1.324, 3.425, 0.312], [3.859, 2.328, 9.567], [2.766, 0.094, 6.68], [0.985, 1.201, 3.388], [4.104, 5.266, 0.483], [3.474, 7.829, 9.824], [6.077, 0.287, 5.672], [8.484, 5.85, 7.266], [5.819, 8.985, 1.444], [5.001, 5.331, 7.812], [6.931, 7.357, 10.054], [2.666, 3.567, 5.514], [1.358, 5.18, 8.113], [0.065, 1.826, 8.776]], "O": [[10.239, 0.14, 2.423], [6.384, 7.041, 1.244], [6.426, 5.292, 6.225], [4.103, 9.553, 2.262], [3.145, 5.147, 6.814], [3.722, 7.181, 4.115], [4.533, 7.446, 7.247], [1.144, 7.216, 3.012], [3.379, 7.154, 1.058], [2.77, 4.349, 1.897], [4.288, 10.214, 5.404], [0.791, 6.506, 6.288], [6.353, 10.058, 7.505], [9.187, 7.131, 5.679], [5.566, 1.297, 3.495], [8.863, 7.981, 2.958], [9.286, 4.477, 5.842], [1.758, 9.733, 2.794], [8.193, 4.254, 0.875], [0.458, 5.438, 0.646], [1.166, 4.624, 4.489], [8.124, 1.614, 1.351], [8.783, 6.556, 10.728], [2.298, 9.464, 10.291], [5.301, 3.385, 8.448], [10.188, 5.61, 8.688], [9.951, 0.168, 9.687], [4.518, 3.959, 4.413], [1.801, 6.917, 9.139], [8.042, 2.453, 3.831], [0.98, 3.294, 7.186], [6.564, 2.188, 6.269], [9.022, 9.828, 6.841], [5.23, 8.919, 10.156], [10.429, 8.819, 0.736], [7.783, 4.484, 8.802], [6.596, 8.156, 5.15], [4.171, 0.699, 8.203], [0.993, 0.348, 7.711], [10.367, 8.532, 8.689], [7.761, 10.569, 4.553], [5.126, 3.45, 0.784], [9.147, 2.148, 7.494], [2.518, 1.544, 5.048], [9.853, 5.286, 3.163], [7.336, 7.402, 8.038], [5.039, 6.222, 9.705], [7.022, 1.47, 9.55], [1.95, 9.005, 6.514], [7.36, 10.128, 1.923], [7.65, 9.579, 9.963], [2.877, 1.353, 2.388], [4.738, 0.77, 0.028], [2.782, 4.209, 9.764], [10.509, 1.717, 4.921], [10.319, 3.2, 10.17], [1.94, 1.584, 10.351], [10.28, 9.362, 4.679], [6.871, 5.263, 3.394], [0.455, 3.018, 2.238]], "Sn": [[7.23, 2.724, 8.047], [10.719, 8.951, 2.721], [5.74, 10.71, 9.336], [1.02, 5.225, 2.572]], "Zn": [[3.862, 0.088, 3.684], [6.868, 2.72, 0.38], [9.456, 0.273, 5.481], [0.862, 9.954, 9.218]]}}, "run_times": ["r²SCAN response to a field in our DFT code, 4 runs (97 to 102 atoms): 28 to 33 s each on one H100."]}